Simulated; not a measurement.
{"material": "AlN with Lu on 33.3% of the cation sites, as a (0001) film at -2% biaxial strain", "series": ["AlN with 16 X on cation sites, in a cell of 48 formula units, as a film at -2% strain: the element X changes", "AlN with n Lu on cation sites, in a cell of 48 formula units, as a film at -2% strain: the number n changes", "AlN with 16 Lu on cation sites, in a cell of 48 formula units, as a film: the strain changes"], "method": "Plane-wave PAW DFT in our DFT code, with static nuclei, in a neutral periodic cell of 48 formula units, Al32Lu16N48. Structures were searched with the learned potential PET-MAD, which also proposed the steps, and relaxed on r²SCAN+rVV10's forces at the k-point (¼, ¼, ¼). Values in r²SCAN, PBEsol and LDA are each relaxed again in that functional, on its own lattice, and HSE06's are single points on the r²SCAN+rVV10 structures. Energies, gaps and charges are taken on four k-points that include Γ, after a search for lower electronic states, which also tries spin in the main method, and in the others if the gap is narrow. A gap is between the last filled and the first empty level there, a defect's included. The smooth cutoff is centred at 570 eV, or 510 eV in HSE06. The film is a bulk cell with no surfaces, whose plane is held at this strain from the same composition's stress-free wurtzite phase (positive is tensile). Its height is free. The cations are in one fixed quasi-random arrangement. VASP 6.6.1 repeated the r²SCAN+rVV10 points at (¼, ¼, ¼) and 600 eV. Coordinations are Hoppe's effective ones, with their weighted bond lengths. The dopants' and vacancies' sites aren't searched again in the reversed state, so it can differ in energy. Uniform reversal is a climbing elastic band on which the columns of atoms along c are held in step. The atoms are otherwise free. A barrier is its top over the starting state. That top wasn't tested for a second unstable direction, so a lower way may lie beside it. The polarisation is half the charge that a reversal moves along c, by Berry phases. Those phases, and the images' and the reversed state's energies, are at (¼, ¼, ¼). The steepest slope is the field along c at which the band's own path would run downhill throughout. Nothing is relaxed in a field, so it only estimates the intrinsic coercive field. Real films switch by nuclei and moving walls, at lower fields. The free path holds no atoms, and its barrier depends on the cell's size. It was searched with PET-MAD, on which its way between the saddles rests. The other methods have only the saddle that is highest in the main one.", "known_errors": ["The checks against measurements give mean differences, for r²SCAN+rVV10 unless another method is named. Our marks were set beforehand. A value's is in brackets, and changes between compositions or stresses have to be within 50% of their size, with 80% going the right way.", "The polarisation, against the remanent one of AlScN, AlBN, AlYN, AlGdN, GaScN and ZnMgO films: 7% off on 15 values (mark 10%); the changes are 37% off; 6 of 6 go the right way. This met our marks.", "The steepest slope of a uniform reversal's energy against its polarisation, in stress-free cells, against alloy films' coercive fields: 4.0 times as large on 9 values (mark 50%). This missed our marks. In clamped AlScN it's 6 times. Films switch by nuclei and moving walls.", "That slope's relative changes, against those of coercive fields: the changes are 39% off; 12 of 14 go the right way. This met our marks.", "Barriers have no measured values. Other dopants weren't checked, nor the effects of vacancies.", "VASP's r²SCAN+rVV10 differs by 1% on 6 barriers (of 228 meV per formula unit on average).", "In undoped crystals, on 24 barriers (of 409 meV per formula unit on average), the differences from the RPA are 3% for r²SCAN+rVV10, 4% for r²SCAN, 8% for PBEsol, 4% for LDA and 2% for HSE06.", "The free path is searched twice, the second time harder, and the lower sound one is kept. ", "Our DFT code warns that the Berry phases' mesh is coarse, but 2×2×4 k-points changed 7 polarisations by 0.2% at most.", "Another quasi-random arrangement of the dopants changed 12 uniform barriers by 4% on average, and 19 meV per formula unit at most."], "starting_state": {"r²SCAN+rVV10": {"a_A": 3.245, "c_A": 5.221, "c_over_a": 1.609, "mean_u": 0.3829, "least_and_most_buckling_of_a_column_A": [0.37, 0.76], "volume_per_cation_site_A3": 23.81, "by_element": {"Al": {"coordination": 4.0, "bond_A": 1.903, "bader_charge_e": 2.49}, "Lu": {"coordination": 4.0, "bond_A": 2.149, "bader_charge_e": 1.91}, "N": {"coordination": 3.6, "bond_A": 1.947, "bader_charge_e": -2.3}}, "mean_stress_in_the_plane_GPa": -5.9}, "gap_eV": {"r²SCAN+rVV10": 3.65, "HSE06": 4.41}}, "uniform_reversal": {"by the layered hexagonal structure": {"motion": "Each buckled layer flattens, and buckles the other way.", "barrier_meV_per_formula_unit": {"r²SCAN+rVV10": 457.9, "r²SCAN": 458.6, "PBEsol": 420.7, "LDA": 431.8, "HSE06": 466.8, "r²SCAN+rVV10 in VASP": 471.0}, "polarisation_uC_per_cm2": {"r²SCAN+rVV10": 120.8, "r²SCAN": 120.6, "PBEsol": 120.0, "LDA": 121.8}, "steepest_slope_as_a_field_there_and_back_MV_per_cm": {"r²SCAN+rVV10": [37.4, 37.6], "r²SCAN": [37.8, 38.2], "PBEsol": [34.0, 34.1], "LDA": [35.1, 35.2]}, "reversed_state's_energy_meV_per_formula_unit": {"r²SCAN+rVV10": 2.8, "r²SCAN": 2.8, "PBEsol": 2.4, "LDA": 2.5}, "r²SCAN+rVV10": {"anions'_mean_travel_against_the_cations_A": 1.222, "effective_charge_of_an_anion_over_that_travel_e": -2.94, "images": {"charge_switched_uC_per_cm2": [0.0, 4.4, 14.1, 32.8, 58.6, 88.6, 121.4, 154.1, 184.2, 209.7, 228.0, 237.4, 241.5], "energy_meV_per_formula_unit": [0.0, 12.0, 56.5, 152.6, 290.0, 410.0, 457.4, 410.1, 289.5, 152.8, 58.2, 14.3, 2.8], "largest_force_left_eV_per_A": 0.06}}, "top": {"r²SCAN+rVV10": {"a_A": 3.245, "c_A": 4.892, "c_over_a": 1.507, "mean_u": 0.5007, "least_and_most_buckling_of_a_column_A": [-0.02, 0.02], "volume_per_cation_site_A3": 22.31, "by_element": {"Al": {"coordination": 3.3, "bond_A": 1.811, "bader_charge_e": 2.5}, "Lu": {"coordination": 4.1, "bond_A": 2.107, "bader_charge_e": 1.9}, "N": {"coordination": 2.9, "bond_A": 1.854, "bader_charge_e": -2.3}}, "mean_stress_in_the_plane_GPa": -32.7}, "gap_eV": {"r²SCAN+rVV10": 2.17, "HSE06": 2.93}}}}, "lowest_free_path_found": {"search": "PET-MAD relaxed 10 paths, towards 1 reversed state. The one that was kept, by its r²SCAN+rVV10 top, began as the route by the layered hexagonal structure, taken by single columns. It has 21 high summits in PET-MAD, of which r²SCAN+rVV10 refined 1.", "barrier_meV_per_formula_unit": {"r²SCAN+rVV10": 51.8, "r²SCAN": 45.7, "PBEsol": 51.9, "LDA": 56.5, "HSE06": 39.1, "r²SCAN+rVV10 in VASP": 49.8}, "r²SCAN+rVV10": {"barrier_eV_per_cell": 2.49, "barrier_over_the_lowest_uniform_one": 0.11, "columns_at_the_top": {"under a fifth of the way": 13, "on their way": 1, "over four fifths of the way": 10}}, "top": {"r²SCAN+rVV10": {"a_A": 3.245, "c_A": 5.358, "c_over_a": 1.651, "mean_u": 0.4827, "least_and_most_buckling_of_a_column_A": [-0.8, 0.82], "volume_per_cation_site_A3": 24.43, "by_element": {"Al": {"coordination": 3.9, "bond_A": 1.894, "bader_charge_e": 2.49}, "Lu": {"coordination": 4.0, "bond_A": 2.158, "bader_charge_e": 1.93}, "N": {"coordination": 3.5, "bond_A": 1.941, "bader_charge_e": -2.3}}, "mean_stress_in_the_plane_GPa": -5.2}, "gap_eV": {"r²SCAN+rVV10": 3.3, "HSE06": 4.0}}}, "changes": {"from": "AlN with Lu on 33.3% of the cation sites, as a (0001) film at 0% biaxial strain", "the barrier to uniform reversal by the layered hexagonal structure, in meV per formula unit": {"r²SCAN+rVV10": 140.5, "r²SCAN": 134.6, "PBEsol": 141.0, "LDA": 148.8, "HSE06": 134.7, "methods_agree_on_the_sign": "yes"}, "the barrier on the lowest free path found, in meV per formula unit": {"r²SCAN+rVV10": 2.6, "r²SCAN": 0.9, "PBEsol": 2.2, "LDA": 3.3, "HSE06": -0.5, "methods_agree_on_the_sign": "too close to tell"}, "the polarisation that reverses by the layered hexagonal structure, in μC/cm²": {"r²SCAN+rVV10": 11.6, "r²SCAN": 11.2, "PBEsol": 12.0, "LDA": 12.4, "methods_agree_on_the_sign": "yes"}}, "r²SCAN+rVV10_structure_at_the_top_by_the_layered_hexagonal_structure": {"cell_A": [[9.735, 0.0, 0.0], [0.0, 11.241, 0.0], [0.0, 0.0, 9.783]], "fractional_positions": {"Al": "0.0027 0.0300 0.9890; 0.1592 0.2529 0.9587; 0.9968 0.1631 0.2611; 0.9919 0.0030 0.4550; 0.1573 0.2501 0.4798; 0.9877 0.1681 0.6815; 0.1502 0.4150 0.7068; 0.9978 0.6846 0.2124; 0.1621 0.9327 0.2295; 0.9869 0.5014 0.4698; 0.9879 0.6684 0.7165; 0.1589 0.9262 0.7170; 0.3328 0.1660 0.2209; 0.5013 0.3990 0.2336; 0.5091 0.2445 0.4822; 0.3348 0.4938 0.9685; 0.5030 0.7284 0.9471; 0.5084 0.9216 0.2240; 0.5121 0.7458 0.4918; 0.5124 0.9071 0.7148; 0.8366 0.2500 0.9778; 0.6664 0.1578 0.2376; 0.6766 0.9948 0.4861; 0.8236 0.2473 0.4657; 0.6787 0.1610 0.7186; 0.8392 0.4121 0.7062; 0.6634 0.4961 0.9754; 0.8353 0.9274 0.2215; 0.6754 0.4998 0.4703; 0.8273 0.7538 0.4788; 0.6818 0.6666 0.7144; 0.8470 0.9236 0.7142", "Lu": "0.1574 0.4055 0.2224; 0.9963 0.4947 0.9592; 0.1648 0.7669 0.9682; 0.1528 0.7561 0.4666; 0.3432 0.9966 0.9769; 0.5046 0.2522 0.9779; 0.3478 0.0038 0.4666; 0.3238 0.1675 0.7218; 0.5150 0.4177 0.7188; 0.3339 0.6643 0.2178; 0.3351 0.4855 0.4706; 0.3251 0.6672 0.7189; 0.6712 0.9971 0.9591; 0.8314 0.4104 0.2274; 0.8258 0.7614 0.9601; 0.6696 0.6690 0.2272", "N": "0.9920 0.0066 0.2370; 0.1653 0.2216 0.2436; 0.9912 0.1660 0.4723; 0.1363 0.4104 0.4551; 0.0052 0.0109 0.7079; 0.1365 0.2589 0.6968; 0.9988 0.1863 0.9714; 0.1838 0.4075 0.9769; 0.9952 0.5291 0.2084; 0.1536 0.7675 0.2213; 0.9733 0.6576 0.4972; 0.1558 0.9370 0.4380; 0.9958 0.5000 0.7237; 0.1412 0.7674 0.7138; 0.9982 0.6705 0.9343; 0.1509 0.9448 0.0094; 0.3469 0.0037 0.2253; 0.4999 0.2389 0.2206; 0.3346 0.1914 0.4884; 0.5286 0.4018 0.4887; 0.3354 0.9772 0.7195; 0.5215 0.2345 0.7371; 0.3136 0.1747 0.9555; 0.5000 0.4324 0.9602; 0.3470 0.4791 0.2366; 0.4984 0.7695 0.2290; 0.3461 0.6732 0.4722; 0.5272 0.9049 0.5020; 0.3136 0.4834 0.7031; 0.5208 0.7414 0.7103; 0.3394 0.6532 0.9645; 0.5057 0.8828 0.9378; 0.6686 0.9966 0.2247; 0.8310 0.2286 0.2508; 0.6625 0.1552 0.4607; 0.8337 0.4123 0.4630; 0.6773 0.0001 0.7212; 0.8281 0.2508 0.6931; 0.6880 0.1703 0.9956; 0.8102 0.4048 0.9718; 0.6469 0.4871 0.2411; 0.8479 0.7712 0.2178; 0.6721 0.6646 0.4622; 0.8385 0.9157 0.4853; 0.6980 0.5114 0.7042; 0.8298 0.7605 0.7226; 0.6567 0.6509 0.9786; 0.8642 0.9388 0.9518"}}, "run_times": ["one route's r²SCAN+rVV10 relaxations and elastic bands in our DFT code, with starts and steps from PET-MAD (96 atoms): 948 s on 8 vCPUs (AMD EPYC).", "a search for paths with PET-MAD, and its r²SCAN+rVV10 saddles in our DFT code, 2 runs (96 atoms): 2,238 to 7,068 s each on 16 vCPUs (AMD EPYC, Intel Xeon).", "r²SCAN+rVV10 single points in our DFT code, with a search for lower electronic states and Bader charges (96 atoms): 472 s on 8 vCPUs (AMD EPYC).", "the phases, bands and saddle relaxed again in r²SCAN, in our DFT code, with steps from PET-MAD (96 atoms): 746 s on 8 vCPUs (Intel Xeon).", "r²SCAN single points in our DFT code, with a search for lower electronic states (96 atoms): 184 s on 8 vCPUs (Intel Xeon).", "the phases, bands and saddle relaxed again in PBEsol, in our DFT code, with steps from PET-MAD (96 atoms): 673 s on 8 vCPUs (Intel Xeon).", "PBEsol single points in our DFT code, with a search for lower electronic states (96 atoms): 119 s on 8 vCPUs (Intel Xeon).", "the phases, bands and saddle relaxed again in LDA, in our DFT code, with steps from PET-MAD (96 atoms): 775 s on 8 vCPUs (AMD EPYC).", "LDA single points in our DFT code, with a search for lower electronic states (96 atoms): 113 s on 8 vCPUs (Intel Xeon).", "HSE06 single points in our DFT code, with a search for lower electronic states (96 atoms): 31 s on one H100.", "r²SCAN+rVV10 single points in our DFT code, with a search for lower electronic states and Berry phases (96 atoms): 402 s on 8 vCPUs (AMD EPYC 9755).", "r²SCAN single points in our DFT code, with a search for lower electronic states and Berry phases (96 atoms): 236 s on 8 vCPUs (AMD EPYC).", "PBEsol single points in our DFT code, with a search for lower electronic states and Berry phases (96 atoms): 333 s on 8 vCPUs (Intel Xeon).", "LDA single points in our DFT code, with a search for lower electronic states and Berry phases (96 atoms): 156 s on 8 vCPUs (Intel Xeon)."]}